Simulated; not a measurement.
{"formula": "CaBi2F8", "space_group": "I4/mmm", "property": "elastic stiffness", "method": {"name": "r²SCAN, from the stresses under strains of about 1% with the atoms relaxed, at 0 K", "program": "dft", "known_error": "In our tests of r²SCAN on semiconductors and insulators without moments, the bulk modulus was typically 6% from the measured one (167 crystals), and the shear modulus 4%, mostly too high (57)."}, "notes": ["The constants are the independent ones, in Voigt's notation, with x along a and y in the plane of a and b.", "The first three moduli are a polycrystal's, as Hill's means of Reuss's and Voigt's bounds, and they give the sound speeds and the Debye temperature. The hydrostatic bulk modulus is a single crystal's, in the limit of zero pressure. The minimum conductivity is Cahill's estimate of what vibrations alone would carry in the same solid fully disordered, at high temperature, and isn't the crystal's.", "An elastically stable crystal can still have unstable vibrations.", "The values leave out spin–orbit coupling.", "The remaining notes are on the crystal's structure and ground state.", "Without spin–orbit coupling, the gap in r²SCAN of a compound of Pb, Bi or Po can be far wider than the real one, as it is in PbTe and Bi₂Te₃.", "With spin–orbit coupling a gap in r²SCAN is usually too narrow, so it needn't be nearer the real one than the gap without."], "structure": {"cell": {"a": 5.586, "c": 11.094}, "sites": [["Ca", "2a", 0, 0, 0], ["Bi", "4d", 0, 0.5, 0.25], ["F", "16m", 0.2358, 0.2358, 0.1317]], "relaxed_in": "r²SCAN", "starting_structure": "a calculated one, made by putting other elements into a structure from the Materials Project or the Crystallography Open Database and relaxing it with the learned potential PET-OMat"}, "values": {"bulk_modulus_GPa": 66.9, "shear_modulus_GPa": 24.3, "young_modulus_GPa": 64.9, "poisson_ratio": 0.34, "elastically_stable": true, "elastic_constants_GPa": {"C11": 102, "C12": 76.7, "C13": 36.2, "C33": 105, "C44": 20.0, "C66": 39.6}, "density_g_per_cm3": 5.85, "hydrostatic_bulk_modulus_GPa": 66.2, "bulk_modulus_bounds_GPa": [66.2, 67.5], "shear_modulus_bounds_GPa": [21.9, 26.6], "universal_anisotropy_index": 1.1, "bulk_over_shear_modulus": 2.76, "young_moduli_along_x_y_z_GPa": [43.9, 43.9, 90.3], "linear_compressibilities_along_x_y_z_per_TPa": [4.25, 4.25, 6.6], "longitudinal_sound_speed_km_per_s": 4.12, "transverse_sound_speed_km_per_s": 2.04, "mean_sound_speed_km_per_s": 2.29, "debye_temperature_K": 272, "minimum_lattice_thermal_conductivity_W_per_m_K": 0.73}, "ground_state": {"method": "r²SCAN", "program": "dft", "energy_above_hull_meV_per_atom": 72, "magnetic_order": "none"}, "run_times": {"this_property": ["r²SCAN relaxation in a fixed cell for the elastic constants, 4 runs (11 atoms, 147 k-points): from 7 s (4 steps) to 18 s (6 steps) on 16 vCPUs, summing to 49 s.", "r²SCAN relaxation in a fixed cell for the elastic constants (11 atoms, 147 k-points, 1 step): 8 s on 4 vCPUs (AMD EPYC).", "Together these used 14 vCPU-minutes."]}}